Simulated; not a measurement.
{"formula": "YBiSiO5", "space_group": "Pbca", "property": "refractive index and optical absorption", "method": {"name": "r²SCAN with spin–orbit coupling, by independent particles, with the shift that would give HSE06's gap without the coupling, and without excitons, local fields or phonons", "program": "dft", "known_error": "In our tests it missed 15 measured gaps of compounds of Tl, Pb or Bi by 0.4 eV on average, mostly too low, and eight refractive indices were 4% too high."}, "notes": ["Each transition is smeared by 0.1 eV, which limits how well an onset is placed.", "The remaining notes are on the crystal's structure and ground state.", "With spin–orbit coupling a gap in r²SCAN is usually too narrow, so it needn't be nearer the real one than the gap without."], "caution": "The crystal's structure or ground state is in some doubt; see the notes after the results.", "values": {"refractive_index_at_long_wavelengths": 1.99, "electronic_permittivity": 3.97, "refractive_index_at_589_nm": 2.04, "refractive_index_at_589_nm_by_polarisation": {"along a": 2.05, "along b": 2.04, "along c": 2.03}, "birefringence_at_long_wavelengths": 0.014, "birefringence_at_589_nm": 0.017, "abbe_number": 30, "onset_of_direct_absorption_at_1_per_μm_eV": 4.89, "onset_above_band_gap_eV": 0.03, "onset_of_direct_absorption_at_10_per_μm_eV": 4.96, "direct_absorption_at_589_nm_per_μm": 0, "efficiency_of_an_ideal_solar_cell_0.5_μm_thick_by_direct_absorption_percent": 0.0}, "structure": {"cell": {"a": 5.253, "b": 14.892, "c": 10.925}, "sites": [["Y", "8c", 0.0097, 0.0505, 0.1411], ["Bi", "8c", 0.0426, 0.7399, 0.1455], ["Si", "8c", 0.009, 0.0986, 0.5942], ["O", "8c", 0.0538, 0.1949, 0.6667], ["O", "8c", 0.1226, 0.5246, 0.817], ["O", "8c", 0.1806, 0.6229, 0.0208], ["O", "8c", 0.2092, 0.5685, 0.5436], ["O", "8c", 0.247, 0.1513, 0.2631]], "relaxed_in": "r²SCAN", "starting_structure": "a guess, made by putting other elements into another crystal's structure, and relaxing or resizing it with learned potentials"}, "ground_state": {"method": "r²SCAN", "program": "dft", "energy_above_hull_meV_per_atom": 0, "magnetic_order": "none"}, "notes_on_the_results": {"notes": ["Every transition is moved up by 0.79 eV, which without the coupling would make the least direct gap 5.26 eV, as in HSE06. The coupling narrows r²SCAN's least direct gap by 0.38 eV, to 4.09 eV, which the shift makes 4.89 eV. It narrows r²SCAN's band gap by 0.40 eV, and the same change turns the 5.26 eV in HSE06 into 4.86 eV.", "All polarisations reach 1 per μm together, at 4.89 eV.", "Up to 12 eV, the mean ε₂, smoothed by 0.1 eV, has peaks of 3.0 at 5.4 eV and 4.6 at 8.3 eV.", "Without the coupling, by the same functional and shift, absorption would reach 1 per μm at 5.26 eV, which is at its band gap of 5.26 eV; the spread between polarisations would be 0.08 eV; the index at 589 nm would be 2.01; the Abbe number would be 34.7; a film's efficiency would be 0.0%.", "The remaining notes are on the crystal's structure and ground state.", "The ground state's band edges weren't searched for again with spin–orbit coupling, so its gap with that may be too wide.", "Without spin–orbit coupling, a wide gap in r²SCAN of an oxide of Bi is typically within about 10% of the measured edge of absorption."]}, "run_times": {"this_property": ["r²SCAN single point (64 atoms, 16 k-points): 14 s on 16 vCPUs (Intel Xeon).", "HSE06 single point with band energies (64 atoms, 6 k-points, bands at 7 k-points): 29 s on 32 vCPUs (AMD EPYC).", "r²SCAN+SOC single point with band energies (64 atoms, 16 k-points, with a search for the band edges over many further k-points): 90 s on 16 vCPUs (Intel Xeon).", "r²SCAN+SOC single point with independent-particle optics (64 atoms, 32 k-points, 256-point k-mesh for the optics, 930 bands): 34 min on 16 vCPUs (Intel Xeon).", "r²SCAN single point with independent-particle optics, 2 runs (64 atoms, 465 bands): 2.1 min (30 k-points, k·p interpolation between the k-points) and 3.9 min (32 k-points, 256-point k-mesh for the optics) on 16 vCPUs (Intel Xeon).", "Together these used 11 vCPU-hours."]}}